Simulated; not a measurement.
{"formula": "AgPdZr2F11", "space_group": "C2/m", "property": "a calculation that gave no result", "of": {"calculation": "the vibrations' shifts with pressure"}, "method": {"name": "the vibrations' shifts with pressure, for the crystal as relaxed in r²SCAN", "program": "dft"}, "notes": ["The remaining notes are on the crystal's structure and ground state.", "r²SCAN can choose the wrong magnetic order, or give one to a crystal that really has none."], "caution": "The crystal's structure or ground state is in some doubt; see the notes after the results.", "structure": {"cell": {"a": 9.461, "b": 6.992, "c": 7.842, "beta": 116.26}, "sites": [["Ag", "2a", 0, 0, 0], ["Pd", "2c", 0, 0, 0.5], ["Zr", "4i", 0.4931, 0, 0.7638], ["F", "2d", 0, 0.5, 0.5], ["F", "4g", 0, 0.3361, 0], ["F", "4i", 0.2555, 0, 0.6539], ["F", "4i", 0.2767, 0, 0.1078], ["F", "8j", 0.0171, 0.2151, 0.3081]], "relaxed_in": "r²SCAN", "starting_structure": "a measured one from the Crystallography Open Database"}, "ground_state": {"method": "r²SCAN", "program": "dft", "energy_above_hull_meV_per_atom": 22, "magnetic_order": "antiferromagnetic"}, "notes_on_the_results": {"notes": ["No shifts with pressure are given, since the cell has a strain that costs next to nothing.", "The remaining notes are on the crystal's structure and ground state.", "Without a U, the gap in r²SCAN of a compound with moments on an open d shell can be several times too narrow."]}, "run_times": {"this_calculation": ["r²SCAN relaxation in a fixed cell, 7 runs (30 atoms, 96 k-points, spin-polarised): from 70 s (3 steps) to 2.8 min (6 steps) on 16 vCPUs (AMD EPYC), summing to 15 min."]}}